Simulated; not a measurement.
{"material": "amorphous B₄₀Mo₃₄W₁₆Ti₁₀", "nominal_atomic_percent": {"B": 40.0, "Mo": 34.0, "Ti": 10.0, "W": 16.0}, "how_its_cells_were_made": "The learned potential PET-MAD-S 1.6 cooled 6 melts of about 100 atoms (starting temperature 4200 to 4500 K) at 120 K/ps, with its pressure corrected to DFT's, to 45% of their starting temperature, and then to 300 K in a few ps. VASP, in r²SCAN at one k-point, without spin, then relaxed each glass's atoms and volume at 0 K. So fast a quench leaves more disorder than a real glass has, and the composition may really crystallise or unmix.", "cell": "Number 1 of 6. One cell's values scatter about the glass's.", "atoms_in_the_cell": {"B": 40, "Mo": 34, "Ti": 10, "W": 16}, "structure": {"method": "A learned potential's quench, relaxed in r²SCAN by VASP.", "cubic_cell_side_angstrom": 10.666, "positions_angstrom": {"B": [[7.42, 6.5, 10.58], [5.08, 7.83, 1.13], [2.04, 9.03, 2.47], [4.14, 2.14, 3.24], [3.3, 5.64, 9.21], [5.43, 4.92, 3.6], [8.85, 0.02, 6.76], [1.26, 7.0, 6.07], [0.12, 2.59, 6.32], [9.73, 6.41, 8.02], [9.59, 8.7, 3.22], [8.84, 2.37, 1.19], [10.32, 9.96, 10.52], [7.72, 0.56, 5.55], [2.92, 7.54, 9.37], [4.33, 6.2, 3.23], [0.88, 0.45, 4.31], [2.36, 4.97, 4.25], [10.35, 1.7, 4.89], [0.55, 10.08, 2.92], [2.18, 3.72, 0.69], [10.55, 5.88, 6.43], [6.34, 7.97, 2.24], [5.41, 8.6, 5.02], [8.38, 3.01, 8.99], [5.14, 10.12, 4.04], [3.96, 0.1, 7.9], [6.68, 10.07, 9.06], [1.38, 2.15, 0.17], [6.57, 4.59, 6.8], [9.13, 8.59, 10.63], [3.75, 6.93, 7.97], [3.92, 6.58, 1.43], [8.58, 7.88, 4.51], [1.2, 2.3, 7.6], [5.76, 2.95, 6.49], [5.5, 5.35, 5.55], [10.63, 6.01, 1.71], [3.58, 1.5, 4.95], [8.4, 5.88, 3.96]], "Mo": [[6.27, 0.7, 7.39], [8.86, 10.19, 8.85], [3.39, 1.83, 1.1], [10.59, 3.9, 0.26], [8.35, 6.14, 6.17], [6.09, 2.99, 8.71], [7.91, 7.84, 8.71], [6.05, 5.79, 1.67], [8.13, 2.64, 6.65], [7.29, 1.33, 10.41], [1.01, 4.26, 2.6], [1.75, 2.57, 4.5], [4.4, 4.76, 7.52], [5.8, 1.39, 4.79], [1.53, 8.81, 4.72], [9.85, 4.07, 4.92], [0.25, 8.22, 1.45], [2.15, 6.72, 2.76], [9.52, 10.27, 4.67], [4.81, 0.83, 9.87], [3.21, 8.81, 0.51], [2.33, 8.7, 7.35], [8.94, 4.43, 2.37], [1.89, 6.01, 0.26], [6.43, 6.9, 4.2], [7.12, 4.06, 4.63], [3.54, 2.07, 7.08], [10.63, 1.76, 2.5], [7.2, 9.55, 3.46], [4.87, 8.96, 8.59], [8.47, 7.23, 2.03], [3.63, 4.29, 2.37], [7.71, 5.22, 8.56], [10.08, 1.63, 9.87]], "Ti": [[2.13, 0.63, 9.08], [5.76, 7.04, 6.96], [7.22, 9.12, 6.3], [10.57, 6.55, 4.15], [10.04, 8.32, 6.62], [3.95, 10.04, 5.84], [8.93, 10.48, 1.49], [0.63, 0.32, 6.67], [8.2, 1.73, 3.54], [0.51, 8.39, 9.34]], "W": [[4.2, 3.68, 4.94], [6.07, 3.01, 2.21], [1.73, 4.39, 6.34], [10.16, 4.08, 8.02], [6.77, 9.04, 0.32], [2.12, 3.58, 9.14], [5.58, 0.44, 2.0], [4.46, 4.13, 10.49], [9.66, 6.24, 10.31], [2.97, 0.22, 3.27], [3.44, 6.65, 5.4], [5.2, 6.68, 9.86], [1.35, 0.01, 0.92], [7.47, 4.12, 0.21], [4.21, 8.41, 3.16], [1.38, 6.25, 8.16]]}}, "density": {"method": "The volume that VASP's r²SCAN gave after the learned potential's quench.", "known_error": "Against 31 measured amorphous metals it was 3% high on average, and its root-mean-square error in a change was 9%.", "g_per_cm3": 9.74}, "resistivity": {"method": "Calculated by the Kubo–Greenwood formula, in r²SCAN without spin, by our plane-wave PAW DFT code, at 500 eV on a shifted 3×3×3 mesh. The formula's delta function is broadened to a half-width of 0.1 eV at 1/e of its height. The conductivity is averaged over the axes. The structure is VASP's relaxed one, with no thermal motion, so the temperature enters only by the Fermi function. Spin–orbit coupling, localisation beyond the cell, and a real sample's impurities, voids and surfaces are left out.", "known_error": "It narrowly missed our bar on 93 measured amorphous metals with under 40% of Mn, Fe and Co. It was about 10% low on average, and the root-mean-square error of the logarithm was 26% (32% among films), against 53% for one constant. By a split made afterwards, the 71 that are based on transition metals give 21% against 28%, with 83% of clearly different pairs in the right order, where our bar is 85%. All ten that measure over 300 µΩ cm came out at 0.4 to 0.7 of that. Only one of the 93 held nitrogen, and none was a boride or phosphide of an early transition metal.", "cautions": ["Some of these results are doubtful; see the notes after them."], "at_300_k_microohm_cm": 182.0, "at_other_broadenings_microohm_cm": {"0.05 eV": 199.0, "0.2 eV": 169.0, "0.4 eV": 157.0}, "notes_on_the_results": {"cautions": ["In this cell, the program found no broadening at which the conductivity is level at 300 K.", "Among the checked alloys that were calculated at 100 to 200 µΩ cm, one constant did as well as this method (22%), so a small difference from another such alloy may not be real."]}}, "density_of_states": {"method": "Our sums over the same levels, in r²SCAN without spin, by our plane-wave PAW DFT code, each broadened by exp(−x²/s²) with s = 0.15 eV, and counting both spins.", "known_error": "It wasn't checked against measurements. A measured Sommerfeld coefficient is larger than the bare one, by the electrons' coupling to vibrations and spins.", "at_the_fermi_level_per_ev_and_atom": 0.46}, "run_times": ["r²SCAN ground state and Kubo–Greenwood sums in our DFT code (100 atoms): 116 s on 16 vCPUs (AMD EPYC)."]}